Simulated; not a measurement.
{"series": "Ions by the loss of Cl from GaCl(OH)ₙ, in the gas", "what_changes": "the number of OH ligands, n", "about": "These values are gathered from the members' own records, and the series may have further members that aren't given here. A pair of members is compared in the methods that have both. The methods disagree on it if two put it in opposite orders, each by more than any stated margin, and it's otherwise too close to tell if one is within that margin. Signs are counted likewise. A percentage is null where the mean size is within the margin. Agreement between methods doesn't show that they're right.", "quantities": [{"quantity": "the threshold at 0 K of dissociative attachment, with the electron on what is lost, in eV", "methods_and_checks": ["A threshold is the least energy that an electron has to bring for the parts at rest, with no barrier or resonance calculated, and a negative one means that the step gives out energy. Single points in PySCF, in a triple-zeta basis with diffuse functions (quadruple zeta for CCSD(T)), on ωB97X-D3(BJ) structures, with a shared spin–orbit shift and, unless the value is vertical, zero-point energy. A member may never have been made. Each ion has the lowest form that any start reached. Other isomers weren't searched for, and may lie lower. Thresholds of attachment aren't checked against measurements."], "members": [{"member": "e⁻ + GaCl → Ga + Cl⁻", "ωB97M-V": 1.17, "PBE0-D3(BJ)": 1.21, "r²SCAN-D4": 1.23, "B2GP-PLYP-D3(BJ)": 1.23, "CCSD(T)": 1.19}, {"member": "e⁻ + GaCl(OH) → Ga(OH) + Cl⁻", "ωB97M-V": -1.51, "PBE0-D3(BJ)": -1.29, "r²SCAN-D4": -1.21, "B2GP-PLYP-D3(BJ)": -1.39, "CCSD(T)": -1.46}, {"member": "e⁻ + GaCl(OH)2 → Ga(OH)2 + Cl⁻", "ωB97M-V": 0.68, "PBE0-D3(BJ)": 0.69, "r²SCAN-D4": 0.63, "B2GP-PLYP-D3(BJ)": 0.74, "CCSD(T)": 0.8}], "agreement": {"margin": 0.05, "all methods": {"on_each_member's_sign": {"agree": 3, "disagree": 0}, "on_each_pair's_order": {"agree": 3, "disagree": 0}}, "PBE0-D3(BJ) against ωB97M-V": {"on_each_member's_sign": {"agree": 3, "disagree": 0}, "on_each_pair's_order": {"agree": 3, "disagree": 0}, "mean_difference": 0.09, "mean_absolute_difference_as_percent_of_the_mean_size": 8.0, "mean_absolute_difference_in_changes_between_members_as_percent_of_their_mean_size": 7.8}, "r²SCAN-D4 against ωB97M-V": {"on_each_member's_sign": {"agree": 3, "disagree": 0}, "on_each_pair's_order": {"agree": 3, "disagree": 0}, "mean_difference": 0.103, "mean_absolute_difference_as_percent_of_the_mean_size": 12.2, "mean_absolute_difference_in_changes_between_members_as_percent_of_their_mean_size": 13.1}, "B2GP-PLYP-D3(BJ) against ωB97M-V": {"on_each_member's_sign": {"agree": 3, "disagree": 0}, "on_each_pair's_order": {"agree": 3, "disagree": 0}, "mean_difference": 0.08, "mean_absolute_difference_as_percent_of_the_mean_size": 7.1, "mean_absolute_difference_in_changes_between_members_as_percent_of_their_mean_size": 2.2}, "CCSD(T) against ωB97M-V": {"on_each_member's_sign": {"agree": 3, "disagree": 0}, "on_each_pair's_order": {"agree": 3, "disagree": 0}, "mean_difference": 0.0633, "mean_absolute_difference_as_percent_of_the_mean_size": 5.7, "mean_absolute_difference_in_changes_between_members_as_percent_of_their_mean_size": 3.7}}}, {"quantity": "the threshold at 0 K of dissociative ionisation, in eV", "methods_and_checks": ["A threshold is the least energy that an electron has to bring for the parts at rest, with no barrier or resonance calculated, and a negative one means that the step gives out energy. Single points in PySCF, in a triple-zeta basis with diffuse functions (quadruple zeta for CCSD(T)), on ωB97X-D3(BJ) structures, with a shared spin–orbit shift and, unless the value is vertical, zero-point energy. A member may never have been made. Each ion has the lowest form that any start reached. Other isomers weren't searched for, and may lie lower. The check that follows covers only the members that are marked as within it. On 16 measured thresholds of dissociative ionisation (of halomethanes, three hydrides and three carbonyls), ωB97M-V is off by a mean of 0.25 eV (2.1%), which passes the limit of 3% that was set beforehand, as do its trends."], "members": [{"member": "e⁻ + GaCl → Ga⁺ + Cl + 2 e⁻", "ωB97M-V": 10.67, "PBE0-D3(BJ)": 10.77, "r²SCAN-D4": 10.96, "B2GP-PLYP-D3(BJ)": 10.69, "CCSD(T)": 10.69}, {"member": "e⁻ + GaCl(OH) → Ga(OH)⁺ + Cl + 2 e⁻", "ωB97M-V": 11.71, "PBE0-D3(BJ)": 11.72, "r²SCAN-D4": 11.86, "B2GP-PLYP-D3(BJ)": 11.69, "CCSD(T)": 11.73}, {"member": "e⁻ + GaCl(OH)2 → Ga(OH)2⁺ + Cl + 2 e⁻", "ωB97M-V": 12.03, "PBE0-D3(BJ)": 12.02, "r²SCAN-D4": 12.12, "B2GP-PLYP-D3(BJ)": 11.99, "CCSD(T)": 12.09}], "agreement": {"margin": 0.05, "all methods": {"on_each_member's_sign": {"agree": 3, "disagree": 0}, "on_each_pair's_order": {"agree": 3, "disagree": 0}}, "PBE0-D3(BJ) against ωB97M-V": {"on_each_member's_sign": {"agree": 3, "disagree": 0}, "on_each_pair's_order": {"agree": 3, "disagree": 0}, "mean_difference": 0.0333, "mean_absolute_difference_as_percent_of_the_mean_size": 0.3, "mean_absolute_difference_in_changes_between_members_as_percent_of_their_mean_size": 8.1}, "r²SCAN-D4 against ωB97M-V": {"on_each_member's_sign": {"agree": 3, "disagree": 0}, "on_each_pair's_order": {"agree": 3, "disagree": 0}, "mean_difference": 0.177, "mean_absolute_difference_as_percent_of_the_mean_size": 1.5, "mean_absolute_difference_in_changes_between_members_as_percent_of_their_mean_size": 14.7}, "B2GP-PLYP-D3(BJ) against ωB97M-V": {"on_each_member's_sign": {"agree": 3, "disagree": 0}, "on_each_pair's_order": {"agree": 3, "disagree": 0}, "mean_difference": -0.0133, "mean_absolute_difference_as_percent_of_the_mean_size": 0.2, "mean_absolute_difference_in_changes_between_members_as_percent_of_their_mean_size": 4.4}, "CCSD(T) against ωB97M-V": {"on_each_member's_sign": {"agree": 3, "disagree": 0}, "on_each_pair's_order": {"agree": 3, "disagree": 0}, "mean_difference": 0.0333, "mean_absolute_difference_as_percent_of_the_mean_size": 0.3, "mean_absolute_difference_in_changes_between_members_as_percent_of_their_mean_size": 2.9}}}, {"quantity": "the threshold at 0 K of dissociative attachment, with the electron on what remains, in eV", "methods_and_checks": ["A threshold is the least energy that an electron has to bring for the parts at rest, with no barrier or resonance calculated, and a negative one means that the step gives out energy. Single points in PySCF, in a triple-zeta basis with diffuse functions (quadruple zeta for CCSD(T)), on ωB97X-D3(BJ) structures, with a shared spin–orbit shift and, unless the value is vertical, zero-point energy. A member may never have been made. Each ion has the lowest form that any start reached. Other isomers weren't searched for, and may lie lower. Thresholds of attachment aren't checked against measurements."], "members": [{"member": "e⁻ + GaCl → Ga⁻ + Cl", "note": "One determinant may give only part of the spin–orbit lowering of the free Ga⁻, so thresholds that produce it may be too high.", "ωB97M-V": 4.58, "PBE0-D3(BJ)": 4.4, "r²SCAN-D4": 4.38, "B2GP-PLYP-D3(BJ)": 4.57, "CCSD(T)": 4.46}, {"member": "e⁻ + GaCl(OH)2 → Ga(OH)2⁻ + Cl", "ωB97M-V": 2.17, "PBE0-D3(BJ)": 2.27, "r²SCAN-D4": 2.27, "B2GP-PLYP-D3(BJ)": 2.24, "CCSD(T)": 2.22}], "agreement": {"margin": 0.05, "all methods": {"on_each_member's_sign": {"agree": 2, "disagree": 0}, "on_each_pair's_order": {"agree": 1, "disagree": 0}}, "PBE0-D3(BJ) against ωB97M-V": {"on_each_member's_sign": {"agree": 2, "disagree": 0}, "on_each_pair's_order": {"agree": 1, "disagree": 0}, "mean_difference": -0.04, "mean_absolute_difference_as_percent_of_the_mean_size": 4.1, "mean_absolute_difference_in_changes_between_members_as_percent_of_their_mean_size": 11.6}, "r²SCAN-D4 against ωB97M-V": {"on_each_member's_sign": {"agree": 2, "disagree": 0}, "on_each_pair's_order": {"agree": 1, "disagree": 0}, "mean_difference": -0.05, "mean_absolute_difference_as_percent_of_the_mean_size": 4.4, "mean_absolute_difference_in_changes_between_members_as_percent_of_their_mean_size": 12.4}, "B2GP-PLYP-D3(BJ) against ωB97M-V": {"on_each_member's_sign": {"agree": 2, "disagree": 0}, "on_each_pair's_order": {"agree": 1, "disagree": 0}, "mean_difference": 0.03, "mean_absolute_difference_as_percent_of_the_mean_size": 1.2, "mean_absolute_difference_in_changes_between_members_as_percent_of_their_mean_size": 3.3}, "CCSD(T) against ωB97M-V": {"on_each_member's_sign": {"agree": 2, "disagree": 0}, "on_each_pair's_order": {"agree": 1, "disagree": 0}, "mean_difference": -0.035, "mean_absolute_difference_as_percent_of_the_mean_size": 2.5, "mean_absolute_difference_in_changes_between_members_as_percent_of_their_mean_size": 7.1}}}]}